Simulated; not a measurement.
{"formula": "MnInCrS4", "space_group": "Imma", "property": "refractive index and optical absorption", "method": {"name": "r²SCAN by independent particles, moved to HSE06's gap, without excitons, local fields, phonons or spin–orbit coupling", "program": "dft", "known_error": "We have no test on magnets, and in our tests on 54 other crystals with direct gaps over 1.2 eV, it missed the refractive index measured below the gap by 3% on average."}, "notes": ["In a magnet one shift for all transitions is crude, and those within an ion's own shell, which colour many such crystals, are missing.", "Spin–orbit coupling, which is left out, may change the gap and this spectrum.", "HSE06 can open a false gap in a magnetic chalcogenide, pnictide or intermetallic compound of V, Cr, Fe, Co or Ni that is really a metal, or make a real gap far too wide: in one of our tests three times the measured one.", "The onsets share the error of HSE06's gap. In our tests on 44 magnetic insulators of 3d metals, HSE06 missed the measured gap, mostly an edge of absorption, by 0.7 eV on average, and was usually too wide.", "The remaining notes are on the crystal's structure and ground state.", "r²SCAN can choose the wrong magnetic order, or give one to a crystal that really has none."], "caution": "The crystal's structure or ground state is in some doubt; see the notes after the results.", "structure": {"cell": {"a": 7.292, "b": 7.422, "c": 10.474}, "sites": [["Mn", "4e", 0, 0.25, 0.6264], ["In", "4a", 0, 0, 0], ["Cr", "4c", 0.25, 0.25, 0.25], ["S", "8h", 0, 0.0265, 0.2493], ["S", "8i", 0.2462, 0.25, 0.0189]], "relaxed_in": "r²SCAN", "starting_structure": "a calculated one from the Materials Project"}, "values": {"refractive_index_at_long_wavelengths": 2.64, "electronic_permittivity": 6.98, "refractive_index_at_589_nm": 2.91, "refractive_index_at_589_nm_by_polarisation": {"along a": 2.93, "along b": 2.94, "along c": 2.85}, "birefringence_at_long_wavelengths": 0.027, "birefringence_at_589_nm": 0.089, "abbe_number": null, "onset_of_direct_absorption_at_1_per_μm_eV": 2.39, "onset_above_band_gap_eV": 0.14, "onset_of_direct_absorption_at_10_per_μm_eV": 2.81, "direct_absorption_at_589_nm_per_μm": 0, "efficiency_of_an_ideal_solar_cell_0.5_μm_thick_by_direct_absorption_percent": 13.8}, "ground_state": {"method": "r²SCAN", "program": "dft", "energy_above_hull_meV_per_atom": 23, "magnetic_order": "antiferromagnetic"}, "notes_on_the_results": {"notes": ["Every transition is moved up by 0.80 eV, which makes the least direct gap 2.25 eV, as in HSE06. That is also its band gap.", "The transition across r²SCAN's least direct gap is weak: its Kane energy 2|p|²/m is 0.05 eV, as a mean over polarisations (0.15 along a, 0.00 along b and 0.00 along c). The first transition at that point whose mean Kane energy is 1 eV or more lies 1.68 eV higher.", "Some polarisation reaches 1 per μm at 2.37 eV, and at 2.70 eV all of them do, a spread of 0.33 eV. By axis, it is first reached at 2.60 eV along a, 2.37 eV along b and 2.70 eV along c.", "Up to 9 eV, the mean ε₂, smoothed, has a peak of 9.8 at 4.8 eV.", "The mean index rises by 0.2783 from 656 to 486 nm, for an Abbe number of 6.9, which doesn't count, since the crystal absorbs at or near those wavelengths.", "Sunlight (AM1.5G) offers 9.8 mA/cm² above the band gap of 2.25 eV, of which a film 500 nm thick on a mirror, with no reflection at its front, absorbs 7.7. With only the radiative loss of a perfect absorber with that gap, a film's efficiency would be 13.8%.", "The remaining notes are on the crystal's structure and ground state.", "Without a U, the gap in r²SCAN of a compound with moments on an open d shell can be several times too narrow."]}, "run_times": {"this_property": ["HSE06 single point with band energies (28 atoms, 18 k-points, bands at 8 k-points, spin-polarised): 58 s on 32 vCPUs (AMD EPYC).", "r²SCAN single point with independent-particle optics, 2 runs (28 atoms, 72 k-points, spin-polarised): 52 s (1 k-point for the optics, 79 empty bands) and 23 min (149 empty bands) on 16 vCPUs (AMD EPYC).", "Together these used 7.0 vCPU-hours."]}}